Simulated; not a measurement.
{"formula": "CaAu2Ga4", "space_group": "Pnma", "property": "Bader charges", "method": {"name": "r²SCAN, with Bader's analysis of the density", "program": "our DFT code", "known_error": "In our tests on over 100 crystals, our DFT code's and VASP's mean charges of an element differed by 0.01 e in the median, and by about 0.3 e at most, in perchlorates, where our DFT code's match a calculation with all the electrons."}, "notes": ["Sites are numbered by element in the order of the structure's list, and are given only where an element's atoms differ by 0.05 e or more.", "A Bader charge is not an oxidation state: in a salt it's usually smaller, and in an alloy it also counts how the atoms share the space.", "Our own script averages the atoms' charges, and gives any maximum of the density on a bond between two like atoms of a non-metal or metalloid to those atoms.", "Electrons between the atoms, as in an electride, count as an atom's unless the density has a maximum there.", "The values leave out spin–orbit coupling."], "values": {"mean_charges_e": {"Ca": 1.38, "Au": -1.24, "Ga": 0.28}, "charges_of_unlike_sites_e": {"Ga1": 0.51, "Ga2": 0.14, "Ga3": 0.3, "Ga4": 0.16}, "mean_basin_volumes_Å3": {"Ca": 13.4, "Au": 25.1, "Ga": 16.9}}, "structure": {"cell": {"a": 17.031, "b": 4.378, "c": 7.03}, "sites": [["Ca", "4c", 0.1437, 0.25, 0.0316], ["Au", "4c", 0.2128, 0.25, 0.5413], ["Au", "4c", 0.4658, 0.25, 0.7448], ["Ga", "4c", 0.0604, 0.25, 0.4615], ["Ga", "4c", 0.3142, 0.25, 0.2403], ["Ga", "4c", 0.3145, 0.25, 0.8383], ["Ga", "4c", 0.4611, 0.25, 0.3642]], "relaxed_in": "r²SCAN", "starting_structure": "a calculated one from the Alexandria database"}, "ground_state": {"method": "r²SCAN", "program": "our DFT code", "energy_above_hull_meV_per_atom": 12, "magnetic_order": "none"}, "run_times": {"this_property": ["Our DFT code, r²SCAN single point with Bader charges (28 atoms, 160 k-points): 50 s on 16 vCPUs (Intel Xeon)."]}}